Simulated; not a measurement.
{"formula": "RhIr2Al8", "space_group": "Immm", "property": "Bader charges", "method": {"name": "r²SCAN, with Bader's analysis of the density", "program": "our DFT code", "known_error": "In our tests on over 100 crystals, our DFT code's and VASP's mean charges of an element differed by 0.01 e in the median, and by about 0.3 e at most, in perchlorates, where our DFT code's match a calculation with all the electrons."}, "notes": ["Sites are numbered by element in the order of the structure's list, and are given only where an element's atoms differ by 0.05 e or more.", "A Bader charge is not an oxidation state: in a salt it's usually smaller, and in an alloy it also counts how the atoms share the space.", "Our own script averages the atoms' charges, and gives any maximum of the density on a bond between two like atoms of a non-metal or metalloid to those atoms.", "Electrons between the atoms, as in an electride, count as an atom's unless the density has a maximum there.", "The values leave out spin–orbit coupling."], "structure": {"cell": {"a": 3.968, "b": 7.195, "c": 11.472}, "sites": [["Rh", "2a", 0, 0, 0], ["Ir", "4i", 0, 0, 0.3095], ["Al", "4h", 0, 0.1909, 0.5], ["Al", "4j", 0.5, 0, 0.1479], ["Al", "8l", 0, 0.2752, 0.1611]], "relaxed_in": "r²SCAN", "starting_structure": "a calculated one from the Alexandria database"}, "values": {"mean_charges_e": {"Rh": -3.19, "Ir": -5.21, "Al": 1.7}, "charges_of_unlike_sites_e": {"Al1": 1.49, "Al2": 1.65, "Al3": 1.83}, "mean_basin_volumes_Å3": {"Rh": 28.6, "Ir": 37.8, "Al": 7.4}}, "ground_state": {"method": "r²SCAN", "program": "our DFT code", "energy_above_hull_meV_per_atom": 88, "magnetic_order": "none"}, "run_times": {"this_property": ["Our DFT code, r²SCAN single point with Bader charges (11 atoms, 540 k-points): 42 s on 4 vCPUs (AMD EPYC)."]}}